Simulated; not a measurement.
{"formula": "Y4NiGa12", "space_group": "Im-3m", "property": "relaxed structure and formation energy", "method": {"name": "r²SCAN", "program": "dft", "known_error": "On alloys and other crystals with few anions or none in our tests, it missed measured formation enthalpies by 0.05 eV per atom and volumes by 1.5% on average. Its competing phases and elements may have used any of our builds. Put on one zero, their energies agreed within 0.13 meV per atom in nine of ten, but about one magnetic run in fifty ended in another state."}, "notes": ["A learned potential took the relaxation's first steps, and DFT finished it. No distortion of lower symmetry was looked for, except any that an order of spins or orbitals brings, so the crystal may be unstable against one.", "The hull is built from a list of measured and predicted phases of these elements, in the same method. Most of those were relaxed by a learned potential and then loosely by DFT, which in a few left the potential's cell as it was.", "In our tests the cohesive energies of 22 transition metals missed by 0.4 eV per atom on average, and a compound carries its elements' errors in proportion.", "The states at the Fermi level are averaged over about 0.1 eV.", "A label such as Ga1 counts that element's sites, in the structure's order.", "The formation energy is relative to hcp Y (ferromagnetic in r²SCAN, unlike the real metal; the moments lower that metal by about 40 meV per Y atom), ferromagnetic fcc Ni and α-Ga.", "Our list of phases has no other structure of this formula, so none was compared."], "values": {"formation_energy_eV_per_atom": -0.594, "energy_above_hull_meV_per_atom": 30, "cohesive_energy_eV_per_atom": 3.84, "band_gap_eV": 0.0, "states_at_fermi_level_per_eV_per_atom": 0.17, "unenhanced_sommerfeld_coefficient_mJ_per_K2_per_mol_of_atoms": 0.41, "density_g_per_cm3": 6.7, "volume_Å3_per_atom": 18.23, "magnetic_order": "none", "dimensions_of_bonding": 3, "is_polar": false, "nearest_neighbours_Å": {"Ni–Ga": 2.46, "Ga–Ga": 2.79, "Y–Ga": 3.01}, "neighbours": {"Y": "12 Ga (6 at 3.01 and 6 at 3.03 Å) [cuboctahedron]", "Ni": "6 Ga at 2.46 Å [octahedron]", "Ga1": "8 Ga (4 at 2.79 and 4 at 3.01 Å) and 4 Y at 3.01 Å [cuboctahedron]", "Ga2": "1 Ni at 2.46 Å, 4 Ga at 2.79 Å and 4 Y at 3.03 Å"}, "shortest_distances_of_other_pairs_Å": {"Y–Ni": 3.69}, "lowest_mixture_of_other_formulas": [{"formula": "Y3NiGa10", "space_group": "Pmmm", "share_of_atoms": 0.824, "formation_energy_eV_per_atom": -0.592, "structure_is_by_analogy": true}, {"formula": "YGa2", "space_group": "P6/mmm", "share_of_atoms": 0.176, "formation_energy_eV_per_atom": -0.773, "structure_is_from": "the Materials Project"}], "energy_above_that_mixture_meV_per_atom": 30}, "structure": {"cell": {"a": 8.527}, "sites": [["Y", "8c", 0.25, 0.25, 0.25], ["Ni", "2a", 0, 0, 0], ["Ga", "12d", 0.25, 0, 0.5], ["Ga", "12e", 0.2881, 0, 0]], "relaxed_in": "r²SCAN", "before_relaxation": {"source": "a calculated one from the Alexandria database", "space_group": "Im-3m", "cell": {"a": 8.596}, "sites": [["Y", "8c", 0.25, 0.25, 0.25], ["Ni", "2a", 0, 0, 0], ["Ga", "12d", 0.25, 0, 0.5], ["Ga", "12e", 0.2873, 0, 0]]}}, "notes_on_the_results": {"notes": ["The relaxed crystal is itself among the listed phases, one built by analogy with a form of Dy₄NiGa₁₂.", "No moments survive from a start with parallel spins.", "Its electrons could fill whole bands, but these overlap the next by at least 0.82 eV."]}, "run_times": {"relaxation_and_ground_state": ["The learned potential PET-OMat, first guess at the structure, which DFT may not use (17 atoms): 8 s on 4 vCPUs (Intel Xeon).", "r²SCAN single point, 4 runs (17 atoms): from 7 s (5×5×5 k-mesh, light settings) to 12 s (7×7×7 k-mesh) on 4 vCPUs (AMD EPYC), summing to 41 s.", "r²SCAN relaxation (17 atoms, 5×5×5 k-mesh, 5 steps): 10 s on 16 vCPUs (AMD EPYC).", "r²SCAN single point with band energies (17 atoms, 6×6×6 k-mesh, bands at 47 k-points): 10 s on 16 vCPUs (Intel Xeon).", "Together these used 8.6 vCPU-minutes."]}}